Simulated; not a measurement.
{"formula": "Hf3Fe8Al", "space_group": "R3m", "property": "electric field gradients and quadrupole couplings", "method": {"name": "r²SCAN", "program": "dft", "known_error": "In our tests on 74 crystals, none a known magnet or with a U, 83 quadrupole couplings lay typically 10% from the measured ones, but small ones can be far off, and in four salts with nearly degenerate d orbitals Fe's Mössbauer splittings were mostly 1.6 to 3 times too large."}, "notes": ["The gradients are for atoms at rest. Vzz is the tensor's principal value of largest size. A coupling is the size of eQVzz/h, for the isotope's tabulated quadrupole moment Q (Stone, IAEA, INDC(NDS)-0833, 2021). A site's number counts its element's sites in the structure's order.", "Spin–orbit coupling is left out, which can move the gradients at and beside Hf. In our tests it moved some heavy elements' by next to nothing, and Bi's in Bi₂Se₃ by over half.", "The gradients are those of the magnetic state, whose order, uneven filling of the orbitals or slight distortion can give a site a gradient or an asymmetry that the structure's symmetry forbids. Where it makes a site's atoms differ, the largest is given. An NQR line leaves out the hyperfine field of that order, which would split it.", "The remaining notes are on the crystal's structure and ground state.", "r²SCAN puts the magnetic metals Cr, Fe and Co too low in energy beside many of their compounds, so one that has been made can seem unstable, most of all where that element is among its competing phases.", "r²SCAN can give a metal moments that are too large, or that the real one lacks, and can choose the wrong order."], "structure": {"cell": {"a": 4.914, "c": 24.053}, "sites": [["Hf", "3a", 0, 0, 0], ["Hf", "3a", 0, 0, 0.1271], ["Hf", "3a", 0, 0, 0.5055], ["Fe", "3a", 0, 0, 0.3143], ["Fe", "3a", 0, 0, 0.8147], ["Fe", "9b", 0.167, 0.833, 0.3974], ["Fe", "9b", 0.1674, 0.8326, 0.8988], ["Al", "3a", 0, 0, 0.6287]], "relaxed_in": "r²SCAN", "starting_structure": "a calculated one, made by putting other elements into a structure from the Materials Project or the Crystallography Open Database and relaxing it with the learned potential PET-OMat"}, "values": {"sites": {"Hf1": {"Vzz_1e21_V_per_m2": -3.11, "asymmetry": 0.0, "isotope": "177Hf", "quadrupole_coupling_size_MHz": 253, "highest_NQR_line_MHz": 54.3}, "Hf2": {"Vzz_1e21_V_per_m2": -1.12, "asymmetry": 0.0, "isotope": "177Hf", "quadrupole_coupling_size_MHz": 91.2, "highest_NQR_line_MHz": 19.5}, "Hf3": {"Vzz_1e21_V_per_m2": 4.41, "asymmetry": 0.0, "isotope": "177Hf", "quadrupole_coupling_size_MHz": 359, "highest_NQR_line_MHz": 77.0}, "Fe1": {"Vzz_1e21_V_per_m2": -6.64, "asymmetry": 0.0}, "Fe2": {"Vzz_1e21_V_per_m2": -5.55, "asymmetry": 0.0}, "Fe3": {"Vzz_1e21_V_per_m2": -6.14, "asymmetry": 0.22}, "Fe4": {"Vzz_1e21_V_per_m2": -6.33, "asymmetry": 0.31}, "Al": {"Vzz_1e21_V_per_m2": -0.09, "asymmetry": 0.0, "Vzz_axis": "along c (towards a neighbouring Hf)", "isotope": "27Al", "quadrupole_coupling_size_MHz": 0.327, "highest_NQR_line_MHz": 0.098}}}, "ground_state": {"method": "r²SCAN", "program": "dft", "energy_above_hull_meV_per_atom": 18, "magnetic_order": "ferrimagnetic"}, "notes_on_the_results": {"notes": ["By Löwdin's projections, Al's p orbital along the axis of Vzz holds 0.89 electrons, and the two across it 0.89 each on average. These counts move charge from anions to cations, so they compare only between sites with like neighbours, and to about 0.03 electron. In our tests an imbalance of under 0.2 electron followed the gradient poorly.", "At Hf1, Hf2, Hf3, Fe1, Fe2, Fe3 and Fe4, a coarser mesh of k-points may change the gradient by up to a quarter, or by 0.04 × 10²¹ V/m² where it is small."]}, "run_times": {"this_property": ["r²SCAN single point with electric field gradients, 2 runs (12 atoms, spin-polarised): 54 s (500 k-points) and 1.8 min (1,323 k-points) on 16 vCPUs (AMD EPYC).", "r²SCAN single point (12 atoms, 512 k-points, spin-polarised): 86 s on 16 vCPUs (AMD EPYC).", "Together these used 65 vCPU-minutes."]}}